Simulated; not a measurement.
{"film": "Ru", "face": "Ru(0001)", "precursor": "Ru(EtCp)(dmpd)", "co_reactants": ["N2O"], "abbreviations": {"dmpd": "2,4-dimethylpentadienyl, C7H11", "Hdmpd": "2,4-dimethyl-1,3-pentadiene, C7H12", "EtCpH": "1-ethylcyclopentadiene, C7H10", "EtCp": "ethylcyclopentadienyl, C7H9"}, "about": "A calculated cycle of thermal atomic layer deposition (ALD), in growth on one face of the film itself, so it says nothing of nucleation on another material. Its values are calculated, and use a measurement only where they say so. The precursor and the process may never have been tried, and volatility wasn't calculated. * marks an adsorbed species, (g) a gas and (s) a solid. Formulas show which atoms are joined, and no multiple bonds.", "caveat": "In rev-vdW-DF2's tests of this slab with Cl, CO and an adatom, a finer k-mesh than the energies' moved an energy of adsorption by up to 0.01 eV (0.5%), a wider cell (where the site was the same) by 0.01 eV (0.6%), and more held layers by 0.07 eV (3.3%), where the percentages are of those energies' mean size.", "series": ["Thermal ALD on Ru(0001) with N2O, in which the metal's precursor changes", "Thermal ALD on Ru(0001) from Ru(EtCp)(dmpd), in which the co-reactant changes", "Thermal ALD from Ru(EtCp)(dmpd) and N2O, in which the film or its face changes"], "conditions": "Ru(EtCp)(dmpd) at 10 Pa for 2 s, then N2O at 100 Pa for 10 s, each followed by 5 s in vacuum.", "method": {"slab": "The slab was cut from the crystal at rev-vdW-DF2's lattice (a = 2.711, c = 4.276 Å), and is 6.4 Å thick, with its lowest 50% of atoms held.", "dft": "Plane-wave PAW DFT in our DFT code. Each adsorbed fragment and each step was calculated alone on a slab about 11 to 14 Å wide. Learned potentials proposed poses and paths, and rev-vdW-DF2 gave the structures and the adsorbates' harmonic vibrations. r²SCAN+rVV10, optB88-vdW and RPBE are single points on those. optB88-vdW is close kin to rev-vdW-DF2, so their agreement shows little. RPBE has no dispersion, and can leave a molecule unbound on those structures, which acts as a false barrier to its landing, so its kinetics means little for bulky precursors.", "network": "The steps were listed by rule: the loss of each ligand, the scissions of small fragments, chosen transfers of H and of ligands, and the ways to volatile products. A step outside that list may be faster. A metal complex or silane that any of our cycles doses is taken only in the pose in which it lands, even where a step makes it on the face. Some have a form that is lower by 0.2 to about 2 eV, so such a step can be far too slow. A larger ligand breaks down only by the one or two routes that a rough search with the learned potential PET-MAD found easiest, and takes H in one order. That choice matters: for one Ru precursor, adding other cycles' carbon fragments cut the growth 7 to 600 times, and the precursor's own deposition thousands of times.", "rates": "Harmonic transition-state theory, on the adsorbates' own modes less a saddle's lowest, with those under 50 cm⁻¹ raised to that, and ideal gases with their full entropy. There's no tunnelling, and equivalent paths count once. Diffusion and a molecule's landing in its adsorbed state are assumed to have no barrier. An atom joins or leaves a solid, with no barrier, as a bare adatom. On a flat face a lone one usually lies well above the solid, so the last ligand may leave more easily at a real step or island. A metal atom can also do so with one of the face's O, as at a kink, and in a further run with one halogen. Either can give etching, which may or may not be real. Where DFT's layers of a compound film's own elements, or of Al or Zn, gather into islands, atoms also pass straight between those and the solids, which can speed etching as well as growth, though a step's values are a lone adatom's. Other atoms first have to leave theirs.", "simulation": "Our own mean-field rate equations, with 15 sites a nm² and nothing fitted to measurements, ran from the clean face for up to 100 cycles. Residues can go on building up for thousands, so even a growth that isn't marked as still changing may later fall, or stop. By-products never return, one with a metal, Si or B but no C or H leaves no faster than its vapour pressure in that functional allows (where it isn't also a reactant, and the calculated solids and 100 Pa of O2 can make it up; RPBE's is often many powers of ten above the others', and can give false etching), and the face keeps its structure. In a cycle, residues stay on top and block the face, and a solid that their chemical potentials favour is only noted. The precursor was also run by itself, on the steps that all its cycles on this face share, and once more with its metal's carbides, nitrides, oxides and phosphides free to grow and one atomic layer of the film within reach. Any carbon of its own can also become graphite, with no barrier, in a third such run, and in no other. In those three its own O, and its N except on a nitride, are crowded as its other fragments are. No other solid has a surface of its own, so the model can miss the growth of an oxide that ends a real window. The cycles ended sooner only where they repeated exactly, or were very slow to integrate. Any others are marked as still changing if their deposit varied by over 5% plus 0.005 atoms a nm² in the last 30, unless they swing. A swing's mean can depend on the time steps. Bare foreign adatoms that are under 1e-20 a site name no solid, unless the face also holds islands of them, or bare carbon chains.", "crowding": "A fragment's binding weakens as in DFT's layers of it, or of one with the same two or more atoms other than H, and steeply beyond the densest, which a small cell can make too sharp for a large ligand. Any other, and NH3, is raised by the layer's spreading pressure times its van der Waals footprint, and if it's volatile by at most its binding. Any attraction in DFT's layers is left out, unless single atoms gather into islands. A gas with a calculated vapour pressure counts as volatile above 1e-4 Pa, a sharp switch that can itself start or stop the growth. Only this cycle's own layers lend their curves, so another cycle on this face may crowd the same fragment differently. A molecule that may lie on top of the layer takes almost no room, so one that evaporates slowly can pile up past a layer. A metal complex's saddle is raised as its reactants are, and any other by the mean of its two sides. There are no hydrogen bonds between unlike species, so NH3 and H2O are hindered too much. In 5678 of our rev-vdW-DF2 calculations of a fragment or a saddle in a layer of another, made after this rule was chosen, the mean rise was 0.52 eV, and 0.80 eV by this rule, whose mean error was 0.50 eV (77% of the rises' mean size). 40% of those layers were of O, CO, Cl or F, and 75% on pure metals. A full layer can jam, since a step's products need their whole size in it, which can give a false lack of growth. Growth can be very sensitive to those sizes: making one residue 7% smaller cut one cycle's a hundredfold, and giving fragments that differ only in H their own sizes, in place of one, moved some onsets by over 200 K, in several functionals alike. The model also assumes that H crowds only H, that bare metal atoms crowd only each other, that a co-reactant's own O, N, halogen, Si, B, Al or Zn species crowd only each other (but for O beside a halide or oxide precursor), and that all the rest crowd each other. In DFT's layers those groups do crowd each other. The assumption stands in for a real layer's defects and for reactions on top of it, so the groups' amounts can add up to more than a real face holds. One further run has a single group. Where a layer was calculated in two cells, and its lone fragment binds more strongly in the wider one than in the narrower, that gain is left out, as is any smaller repulsion."}, "checks_against_measurements": ["This model missed our pass mark against published processes (70% of each outcome right, and temperatures within 50 K, better than guessing their median and 75% in order). So did an earlier version, whose cases guided its changes. It ran at its own doses, on flat faces, and is fitted to no case, but wasn't built blind to any. Growth counted, self-limited or not, at any temperature that the paper tried, unless one foreign solid stayed favoured. The figures are rev-vdW-DF2's. Its new cases are too few for a pass. Of 6 processes that grew the metal, it grew it in 3, but all of those are just old cases with one more dose. In 6 that grew an oxide or a nitride, it grew no metal, but nothing else either. For 7 precursors, its temperatures of decomposition were a mean 219 K from the published ones (42% of the absolute temperature; +162 K with its sign), or 120 K (23%; +40 K) if their carbon can become graphite, against 85 K for guessing their median. Many of the published ones are only upper bounds, and one is disputed. On the old cases, which are no test of the changes, it grew the metal in 19 of the 24 that did (RPBE in 4, and rev-vdW-DF2 in 2 if every adsorbate crowds every other), and wrongly in 3 of the 11 that didn't. It was off by 78 K (16%; +58 K) in 18 lowest reported temperatures of growth, against 47 K for guessing, and by 267 K (50%; +255 K) in 8 of decomposition, or 126 K (24%; +37 K) with graphite, against 86 K. Temperatures outside 50 to 650 °C count as those ends, and without graphite 9 of the 15 precursors didn't decompose below 650 °C. Most of the processes that grew the metal burn the ligands of Ru, Rh or Ir, and none confirms the model's growth from a chloride, or of a silicide or an aluminide.", "Against the tabulated enthalpies of 26 whole reactions of 12 precursors (halides, carbonyls and RuO₄), for each molecule of precursor, the mean absolute error was 1.57 eV (47% of the mean size) in rev-vdW-DF2, 1.59 (47%) in r²SCAN+rVV10, 1.94 (57%) in optB88-vdW and 1.76 (52%) in RPBE. Every one was too far uphill in every method, so the methods' spread doesn't show this error. VASP repeated three of them in all but RPBE, and was a further 0.05 to 0.36 eV uphill (2% to 13% of the error). In rev-vdW-DF2, 93 differences between them of over 0.3 eV (5.1 on average) were 15% off, and 95% had the right sign. So rev-vdW-DF2 missed our pass mark (0.5 eV and 15%). For 3 that burn two precursors' ligands, the mean absolute error was 5.53 eV (8.9% of the mean size) in rev-vdW-DF2, 4.46 (7.1%) in r²SCAN+rVV10, 5.67 (9.1%) in optB88-vdW and 4.88 (7.8%) in RPBE. So rev-vdW-DF2 missed our pass mark (the same).", "Against 15 barriers of small molecules on Ru, Rh, Ir and NiAl, derived from measurements (three are those of functionals that match molecular beams, one of them RPBE), the mean absolute error was 0.41 eV (46% of the mean size) in rev-vdW-DF2, 0.50 (55%) in r²SCAN+rVV10, 0.35 (39%) in optB88-vdW and 0.16 (18%) in RPBE. On average rev-vdW-DF2 put the 7 from the gas 0.56 eV (77%) too low, the 5 splittings on the surface 0.29 eV (31%) too low and the 3 recombinations 0.28 eV (22%) too high. In rev-vdW-DF2, 29 differences between them of over 0.2 eV (0.87 on average) were 58% off, and 86% had the right sign. So rev-vdW-DF2 missed our pass mark (0.2 eV and 25%, with differences under 50% off and 85% right in sign). RPBE met it. Trends between faces are barely tested. No measured case had a halogen, a precursor or a large ligand, or was on Mo or a silicide.", "Against 9 binding energies of H, O and small molecules on Ru, Rh and Ir, derived from measurements, the mean absolute error was 0.33 eV (29% of the mean size) in rev-vdW-DF2, 0.49 (43%) in r²SCAN+rVV10, 0.33 (29%) in optB88-vdW and 0.29 (25%) in RPBE. In rev-vdW-DF2, all of them were too strong. RPBE's error is mostly that of NH₃ and two alkanes, which it binds too weakly or not at all. In rev-vdW-DF2, 7 differences between them of over 0.2 eV (0.61 on average) were 25% off, and 100% had the right sign. So rev-vdW-DF2 missed our pass mark (0.2 eV and 25%, with differences under 50% off and 85% right in sign). Trends between faces are barely tested. No measured case had a halogen, a precursor or a large ligand, or was on Mo or a compound."], "this_network": {"fragments": 138, "steps": {"with a saddle": 229, "with no saddle on their lowest proposed path": 4, "with an estimated top": 6}, "layers": 18}, "how_steps_are_given": "Each functional's list is the reaction energy and the barrier (electronic, in eV), and log10 of the rate constant per second at 200, 300 and 400 °C. All are for the bare face, and count from reactants that lie apart, so crowding changes them. A rate is the constant times each reactant's coverage, and a landing's is for one site at its dose's pressure. The bonds and the prefactor are rev-vdW-DF2's, and the prefactor goes with the electronic barrier at 300 °C. The lists of fastest steps rank only scissions, chosen transfers and desorption, and not additions or most other reverse steps, which may be faster.", "cycle": {"simulation": "rev-vdW-DF2's at 375 °C", "outcome": "self-limited growth", "its last cycle's balance for each Ru atom, to two figures, without traces but with side reactions, which an endless supply of gas can make huge": "Ru(EtCp)(dmpd)(g) + 26 N2O(g) → Ru(s) + 12 CO2(g) + 0.34 HCN(g) + 2.2 CO(g) + 9.6 H2(g) + 25 N2(g) + 0.33 NO(g) + 0.23 H2O(g)", "route": "One closed route along that cycle's net flows, for one unit of Ru. Others run beside it, so its net reaction needn't be the balance.", "net": {"reaction": "Ru(EtCp)(dmpd)(g) + 28 N2O(g) → Ru(s) + 14 CO2(g) + 10 H2(g) + 28 N2(g)", "electronic energy, and free energy at 200, 300 and 400 °C with each gas at 1 bar, in eV": {"rev-vdW-DF2": [-62.02, -80.36, -83.55, -86.82], "r²SCAN+rVV10": [-64.37, -82.71, -85.9, -89.17], "optB88-vdW": [-64.81, -83.15, -86.34, -89.6], "RPBE": [-65.03, -83.37, -86.56, -89.82]}, "agreement": "The functionals agree on the sign at 300 °C, where they differ by up to 3.01 eV, or 4% of its mean size.", "by_other_methods": {"about": "Enthalpy at 298 K, partly from measurement. The gases and the solid's free atoms are in each method, in Gaussians, with rev-vdW-DF2's vibrations. The atoms condense by their elements' measured enthalpies of sublimation (CRC Handbook, 2000), and a compound forms from its elements in rev-vdW-DF2. It has no spin–orbit coupling, whose lowering of a heavy atom would put deposition further downhill. No rate or simulation uses it. Against the tabulated enthalpies of 12 reductions of gaseous halides and oxides by H₂, the mean absolute error was 0.46 eV (20% of the mean size) in ωB97M-V, 0.55 (23%) in ωB97M(2) and 0.35 (15%) in CCSD(T). So ωB97M-V missed our pass mark (0.5 eV and 15%). On the 26 reactions by which the slabs' methods were checked, the mean absolute error was 0.72 eV (21% of the mean size) in ωB97M-V, 0.85 (25%) in ωB97M(2) and 0.32 (9.4%) in CCSD(T). On the 3 that burn ligands, the mean absolute error was 1.68 eV (2.7% of the mean size) in ωB97M-V, 1.68 (2.7%) in ωB97M(2) and 0.32 (2.1%) in CCSD(T) (on the 1 that gave a value). No scored case had Rh or Ir.", "enthalpy_at_25_°C_eV": {"CCSD(T)": -83.11, "ωB97M-V": -83.17, "ωB97M(2)": -81.73}}}, "doses": [{"dose": "Ru(EtCp)(dmpd)", "sum": "Ru(EtCp)(dmpd)(g) → Ru(s) + CCHCHC* + 3 CCHC* + 15/2 H2(g) + C*", "steps": [{"step": "Ru(EtCp)(dmpd)(g) → Ru(EtCp)(dmpd)*", "rev-vdW-DF2": [-1.49, 0.0, 3.7, 3.6, 3.6], "r²SCAN+rVV10": [-1.93, 0.0, 3.7, 3.6, 3.6], "optB88-vdW": [-1.49, 0.0, 3.7, 3.6, 3.6], "RPBE": [0.62, 0.62, -7.1, -5.9, -5.0]}, {"step": "Ru(EtCp)(dmpd)* → Ru(CH3C(CH)CHC(CH2)CH3)(EtCp)* + H*", "rev-vdW-DF2": [-2.95, 0.38, 10.8, 11.2, 11.5], "r²SCAN+rVV10": [-3.11, 0.36, 11.1, 11.4, 11.6], "optB88-vdW": [-2.75, 0.55, 9.0, 9.7, 10.2], "RPBE": [-1.98, 1.07, 3.5, 5.1, 6.3], "bonds_at_the_saddle": "C–H 1.45 Å", "log10_prefactor": 14.5}, {"step": "Ru(CH3C(CH)CHC(CH2)CH3)(EtCp)* → Ru(EtCp)* + CH3C(CH)CHC(CH2)CH3*", "rev-vdW-DF2": [-0.31, 0.37, 9.3, 9.9, 10.4], "r²SCAN+rVV10": [-0.4, 0.34, 9.7, 10.2, 10.6], "optB88-vdW": [-0.29, 0.43, 8.7, 9.4, 9.9], "RPBE": [-0.49, 0.33, 9.8, 10.3, 10.7], "bonds_at_the_saddle": "Ru–C 2.72 Å", "log10_prefactor": 13.2}, {"step": "Ru(EtCp)* → Ru(cyclo[C(CHCH3)CHCHCHCH])* + H*", "rev-vdW-DF2": [-0.16, 0.72, 6.3, 7.3, 8.1], "r²SCAN+rVV10": [-0.23, 0.71, 6.4, 7.4, 8.2], "optB88-vdW": [0.09, 0.83, 5.1, 6.3, 7.2], "RPBE": [0.87, 1.09, 2.3, 4.0, 5.3], "bonds_at_the_saddle": "C–H 1.62 Å", "log10_prefactor": 13.6}, {"step": "Ru(cyclo[C(CHCH3)CHCHCHCH])* → Ru* + cyclo[C(CHCH3)CHCHCHCH]*", "rev-vdW-DF2": [-0.47, 0.45, 7.8, 8.7, 9.4], "r²SCAN+rVV10": [-0.49, 0.44, 8.0, 8.9, 9.5], "optB88-vdW": [-0.51, 0.43, 8.1, 8.9, 9.6], "RPBE": [-0.56, 0.45, 7.9, 8.8, 9.4], "bonds_at_the_saddle": "Ru–C 2.54 Å", "log10_prefactor": 12.7}, {"step": "CH3C(CH)CHC(CH2)CH3* → CH3C(C)CHC(CH2)CH3* + H*", "rev-vdW-DF2": [-0.42, 0.18, 12.1, 12.3, 12.5], "r²SCAN+rVV10": [-0.47, 0.18, 12.1, 12.4, 12.5], "optB88-vdW": [-0.4, 0.21, 11.8, 12.1, 12.3], "RPBE": [-0.41, 0.2, 11.9, 12.2, 12.4], "bonds_at_the_saddle": "C–H 1.56 Å", "log10_prefactor": 13.9}, {"step": "CH3C(C)CHC(CH2)CH3* → CH3C(C)CHC(CH)CH3* + H*", "rev-vdW-DF2": [-0.51, 0.31, 10.9, 11.3, 11.6], "r²SCAN+rVV10": [-0.6, 0.26, 11.5, 11.8, 12.0], "optB88-vdW": [-0.42, 0.4, 10.0, 10.6, 11.0], "RPBE": [-0.48, 0.34, 10.6, 11.1, 11.4], "bonds_at_the_saddle": "C–H 1.48 Å", "log10_prefactor": 14.0}, {"step": "CH3C(C)CHC(CH)CH3* → CH3C(C)CHC(C)CH3* + H*", "rev-vdW-DF2": [-0.4, 0.16, 12.3, 12.5, 12.6], "r²SCAN+rVV10": [-0.44, 0.16, 12.4, 12.6, 12.7], "optB88-vdW": [-0.39, 0.19, 12.1, 12.3, 12.5], "RPBE": [-0.4, 0.17, 12.2, 12.4, 12.6], "bonds_at_the_saddle": "C–H 1.56 Å", "log10_prefactor": 13.9}, {"step": "cyclo[C(CHCH3)CHCHCHCH]* → cyclo[C(CHCH2)CHCHCHCH]* + H*", "rev-vdW-DF2": [-0.41, 0.56, 8.0, 8.8, 9.4], "r²SCAN+rVV10": [-0.52, 0.54, 8.2, 9.0, 9.6], "optB88-vdW": [-0.26, 0.66, 6.9, 7.9, 8.7], "RPBE": [-0.18, 0.69, 6.5, 7.6, 8.4], "bonds_at_the_saddle": "C–H 1.38 Å", "log10_prefactor": 13.7}, {"step": "cyclo[C(CHCH2)CHCHCHCH]* → cyclo[C(CHCH)CHCHCHCH]* + H*", "rev-vdW-DF2": [-0.18, 0.42, 9.8, 10.3, 10.7], "r²SCAN+rVV10": [-0.22, 0.42, 9.8, 10.4, 10.8], "optB88-vdW": [-0.1, 0.49, 9.0, 9.7, 10.2], "RPBE": [-0.09, 0.5, 8.9, 9.6, 10.1], "bonds_at_the_saddle": "C–H 1.59 Å", "log10_prefactor": 14.0}, {"step": "CH3C(C)CHC(C)CH3* → CH3C(C)CHC(C)CH2* + H*", "rev-vdW-DF2": [0.09, 1.02, 3.5, 5.1, 6.3], "r²SCAN+rVV10": [-0.01, 1.06, 3.1, 4.8, 6.0], "optB88-vdW": [0.22, 1.13, 2.4, 4.2, 5.5], "RPBE": [0.34, 1.23, 1.3, 3.3, 4.8], "bonds_at_the_saddle": "C–H 1.65 Å", "log10_prefactor": 14.1}, {"step": "CH3C(C)CHC(C)CH2* → CH3C(C)CHC(C)CH* + H*", "rev-vdW-DF2": [0.22, 0.75, 6.8, 7.9, 8.7], "r²SCAN+rVV10": [0.21, 0.77, 6.5, 7.7, 8.5], "optB88-vdW": [0.3, 0.82, 6.0, 7.3, 8.2], "RPBE": [0.3, 0.83, 5.9, 7.2, 8.1], "bonds_at_the_saddle": "C–H 1.68 Å", "log10_prefactor": 14.5}, {"step": "cyclo[C(CHCH)CHCHCHCH]* → cyclo[C(CHC)CHCHCHCH]* + H*", "rev-vdW-DF2": [-0.24, 0.36, 10.5, 11.0, 11.4], "r²SCAN+rVV10": [-0.29, 0.35, 10.5, 11.0, 11.4], "optB88-vdW": [-0.18, 0.4, 10.0, 10.6, 11.0], "RPBE": [-0.21, 0.38, 10.2, 10.8, 11.2], "bonds_at_the_saddle": "C–H 1.61 Å", "log10_prefactor": 14.1}, {"step": "CH3C(C)CHC(C)CH* → CH3C(C)CHC(C)C* + H*", "rev-vdW-DF2": [-0.01, 0.57, 8.3, 9.1, 9.7], "r²SCAN+rVV10": [-0.04, 0.58, 8.2, 9.0, 9.7], "optB88-vdW": [0.06, 0.64, 7.5, 8.5, 9.2], "RPBE": [0.03, 0.61, 7.8, 8.7, 9.4], "bonds_at_the_saddle": "C–H 1.66 Å", "log10_prefactor": 14.1}, {"step": "cyclo[C(CHC)CHCHCHCH]* → CHCHCHC(CH)CHC*", "rev-vdW-DF2": [0.29, 0.95, 3.1, 4.8, 6.0], "r²SCAN+rVV10": [0.22, 1.0, 2.5, 4.3, 5.5], "optB88-vdW": [0.44, 1.01, 2.5, 4.2, 5.5], "RPBE": [0.43, 1.0, 2.5, 4.3, 5.5], "bonds_at_the_saddle": "C–C 1.99 Å", "log10_prefactor": 13.1}, {"step": "CHCHCHC(CH)CHC* → CCHCHC(CH)CHC* + H*", "rev-vdW-DF2": [-0.34, 0.25, 11.5, 11.8, 12.1], "r²SCAN+rVV10": [-0.38, 0.25, 11.5, 11.8, 12.1], "optB88-vdW": [-0.31, 0.27, 11.2, 11.6, 11.9], "RPBE": [-0.33, 0.25, 11.4, 11.8, 12.0], "bonds_at_the_saddle": "C–H 1.60 Å", "log10_prefactor": 14.0}, {"step": "CH3C(C)CHC(C)C* → CH3C(C)CHCC* + C*", "rev-vdW-DF2": [-0.19, 0.93, 4.0, 5.7, 6.9], "r²SCAN+rVV10": [-0.35, 0.95, 3.9, 5.6, 6.8], "optB88-vdW": [-0.23, 0.9, 4.4, 6.0, 7.2], "RPBE": [-0.24, 0.97, 3.6, 5.3, 6.6], "bonds_at_the_saddle": "C–C 2.30 Å", "log10_prefactor": 13.9}, {"step": "CCHCHC(CH)CHC* → CCHCHC(C)CHC* + H*", "rev-vdW-DF2": [-0.23, 0.34, 10.6, 11.2, 11.6], "r²SCAN+rVV10": [-0.27, 0.39, 10.1, 10.7, 11.2], "optB88-vdW": [-0.18, 0.29, 11.2, 11.6, 12.0], "RPBE": [-0.19, 0.18, 12.4, 12.6, 12.8], "bonds_at_the_saddle": "C–H 1.61 Å", "log10_prefactor": 14.2}, {"step": "CCHCHC(C)CHC* → CCHCHCCHC* + C*", "rev-vdW-DF2": [-0.17, 0.99, 3.0, 4.8, 6.1], "r²SCAN+rVV10": [-0.28, 1.05, 2.4, 4.3, 5.7], "optB88-vdW": [-0.17, 0.9, 4.0, 5.6, 6.8], "RPBE": [-0.19, 0.83, 4.7, 6.3, 7.3], "bonds_at_the_saddle": "C–C 2.16 Å", "log10_prefactor": 13.5}, {"step": "CH3C(C)CHCC* → CH3C(C)CHC* + C*", "rev-vdW-DF2": [-0.62, 1.14, 1.4, 3.5, 4.9], "r²SCAN+rVV10": [-0.69, 1.27, 0.1, 2.4, 4.0], "optB88-vdW": [-0.58, 1.12, 1.7, 3.7, 5.1], "RPBE": [-0.59, 0.96, 3.4, 5.1, 6.3], "bonds_at_the_saddle": "C–C 2.05 Å", "log10_prefactor": 13.5}, {"step": "CCHCHCCHC* → CCHCHC* + CHC*", "rev-vdW-DF2": [-0.03, 1.11, 2.3, 4.3, 5.7], "r²SCAN+rVV10": [-0.11, 1.12, 2.2, 4.2, 5.6], "optB88-vdW": [0.01, 1.16, 1.7, 3.8, 5.3], "RPBE": [-0.05, 1.13, 2.1, 4.1, 5.6], "bonds_at_the_saddle": "C–C 1.89 Å", "log10_prefactor": 14.0}, {"step": "CH3C(C)CHC* → CH2C(C)CHC* + H*", "rev-vdW-DF2": [-0.09, 0.77, 6.0, 7.2, 8.0], "r²SCAN+rVV10": [-0.21, 0.72, 6.5, 7.6, 8.4], "optB88-vdW": [0.01, 0.87, 4.9, 6.3, 7.2], "RPBE": [0.16, 1.0, 3.5, 5.1, 6.2], "bonds_at_the_saddle": "C–H 1.47 Å", "log10_prefactor": 13.9}, {"step": "CH2C(C)CHC* → CH2CCHC* + C*", "rev-vdW-DF2": [0.15, 1.48, -1.7, 0.9, 2.8], "r²SCAN+rVV10": [0.06, 1.55, -2.5, 0.3, 2.3], "optB88-vdW": [0.15, 1.52, -2.2, 0.5, 2.5], "RPBE": [0.19, 1.54, -2.4, 0.4, 2.3], "bonds_at_the_saddle": "C–C 1.92 Å", "log10_prefactor": 13.9}, {"step": "CH2CCHC* → CHCCHC* + H*", "rev-vdW-DF2": [-0.27, 0.44, 9.7, 10.4, 10.8], "r²SCAN+rVV10": [-0.35, 0.4, 10.1, 10.7, 11.1], "optB88-vdW": [-0.16, 0.54, 8.7, 9.5, 10.1], "RPBE": [-0.19, 0.51, 9.0, 9.8, 10.3], "bonds_at_the_saddle": "C–H 1.51 Å", "log10_prefactor": 14.2}, {"step": "CHCCHC* → 2 CHC*", "rev-vdW-DF2": [-0.01, 1.23, 1.1, 3.3, 4.8], "r²SCAN+rVV10": [-0.11, 1.24, 1.0, 3.2, 4.8], "optB88-vdW": [0.06, 1.31, 0.3, 2.7, 4.3], "RPBE": [0.03, 1.3, 0.4, 2.7, 4.3], "bonds_at_the_saddle": "C–C 1.90 Å", "log10_prefactor": 14.1}, {"step": "CHC* + C* → CCHC*", "times": "3", "rev-vdW-DF2": [0.33, 1.23, 0.0, 2.3, 3.9], "r²SCAN+rVV10": [0.47, 1.34, -1.1, 1.4, 3.1], "optB88-vdW": [0.3, 1.25, -0.1, 2.2, 3.8], "RPBE": [0.27, 1.23, 0.1, 2.3, 3.9], "bonds_at_the_saddle": "C–C 1.90 Å", "log10_prefactor": 13.1}, {"step": "2 H* → H2*, with no saddle by assumption", "times": "15/2", "note": "Many starts of H2* fell apart as they relaxed on the learned potential PET-MAD, so the simulation lets it split and rejoin with no saddle, beside any path that has one. DFT didn't test that.", "reaction_energy_eV": {"rev-vdW-DF2": 0.71, "r²SCAN+rVV10": 0.77, "optB88-vdW": 0.67, "RPBE": 0.66}}, {"step": "H2* → H2(g)", "times": "15/2", "rev-vdW-DF2": [0.52, 0.52, 9.1, 9.9, 10.5], "r²SCAN+rVV10": [0.69, 0.69, 7.3, 8.5, 9.3], "optB88-vdW": [0.44, 0.44, 9.9, 10.6, 11.1], "RPBE": [0.28, 0.28, 11.6, 12.0, 12.3], "log10_prefactor": 14.5}, {"step": "Ru* → Ru(s)", "reaction_energy_eV": {"rev-vdW-DF2": -1.34, "r²SCAN+rVV10": -1.37, "optB88-vdW": -1.26, "RPBE": -1.24}}]}, {"dose": "N2O", "sum": "CCHCHC* + 28 N2O(g) + 3 CCHC* + C* → 14 CO2(g) + 5/2 H2(g) + 28 N2(g)", "steps": [{"step": "CCHCHC* → CHCHC* + C*", "rev-vdW-DF2": [0.28, 1.3, -0.4, 1.9, 3.6], "r²SCAN+rVV10": [0.14, 1.3, -0.4, 2.0, 3.6], "optB88-vdW": [0.3, 1.33, -0.7, 1.7, 3.4], "RPBE": [0.34, 1.35, -1.0, 1.5, 3.2], "bonds_at_the_saddle": "C–C 2.00 Å", "log10_prefactor": 13.4}, {"step": "N2O(g) → N2O*", "times": "28", "rev-vdW-DF2": [-1.25, 0.0, 5.1, 5.0, 5.0], "r²SCAN+rVV10": [-1.47, 0.0, 5.1, 5.0, 5.0], "optB88-vdW": [-1.22, 0.0, 5.1, 5.0, 5.0], "RPBE": [-0.2, 0.0, 3.6, 3.3, 3.1]}, {"step": "CHCHC* → CCHC* + H*", "rev-vdW-DF2": [0.09, 0.65, 7.6, 8.6, 9.3], "r²SCAN+rVV10": [0.06, 0.66, 7.5, 8.5, 9.2], "optB88-vdW": [0.17, 0.73, 6.7, 7.9, 8.7], "RPBE": [0.14, 0.7, 7.0, 8.1, 8.9], "bonds_at_the_saddle": "C–H 1.67 Å", "log10_prefactor": 14.3}, {"step": "CCHC* → CHC* + C*", "times": "4", "rev-vdW-DF2": [-0.33, 0.91, 4.3, 5.9, 7.1], "r²SCAN+rVV10": [-0.47, 0.86, 4.7, 6.3, 7.4], "optB88-vdW": [-0.3, 0.95, 3.9, 5.6, 6.8], "RPBE": [-0.27, 0.96, 3.7, 5.5, 6.7], "bonds_at_the_saddle": "C–C 1.90 Å", "log10_prefactor": 13.9}, {"step": "N2O* → N2* + O*", "times": "28", "rev-vdW-DF2": [-2.83, 0.04, 12.1, 12.2, 12.2], "r²SCAN+rVV10": [-2.99, 0.02, 12.3, 12.3, 12.4], "optB88-vdW": [-2.95, 0.04, 12.1, 12.2, 12.2], "RPBE": [-3.04, 0.08, 11.7, 11.9, 12.0], "bonds_at_the_saddle": "N–O 1.43 Å", "log10_prefactor": 12.6}, {"step": "CHC* → CH* + C*", "times": "4", "rev-vdW-DF2": [-0.3, 1.04, 2.1, 3.9, 5.3], "r²SCAN+rVV10": [-0.41, 1.07, 1.8, 3.7, 5.1], "optB88-vdW": [-0.32, 1.03, 2.2, 4.0, 5.4], "RPBE": [-0.26, 1.05, 2.0, 3.9, 5.2], "bonds_at_the_saddle": "C–C 2.12 Å", "log10_prefactor": 13.1}, {"step": "N2* → N2(g)", "times": "28", "rev-vdW-DF2": [0.74, 0.74, 8.0, 9.2, 10.1], "r²SCAN+rVV10": [0.84, 0.84, 7.0, 8.4, 9.3], "optB88-vdW": [0.73, 0.73, 8.1, 9.3, 10.2], "RPBE": [0.31, 0.31, 12.6, 13.0, 13.1], "log10_prefactor": 15.8}, {"step": "CH* → C* + H*", "times": "4", "rev-vdW-DF2": [0.05, 0.84, 5.2, 6.6, 7.6], "r²SCAN+rVV10": [-0.04, 0.82, 5.4, 6.8, 7.8], "optB88-vdW": [0.11, 0.9, 4.6, 6.1, 7.2], "RPBE": [0.12, 0.9, 4.7, 6.2, 7.2], "bonds_at_the_saddle": "C–H 1.62 Å", "log10_prefactor": 14.1}, {"step": "C* + O* → CO*", "times": "14", "rev-vdW-DF2": [0.25, 2.28, -10.4, -6.1, -3.2], "r²SCAN+rVV10": [0.44, 2.51, -12.7, -8.1, -4.8], "optB88-vdW": [0.18, 2.3, -10.6, -6.3, -3.3], "RPBE": [-0.21, 2.21, -9.6, -5.5, -2.6], "bonds_at_the_saddle": "C–O 1.77 Å", "log10_prefactor": 13.9}, {"step": "CO* + O* → CO2*", "times": "14", "rev-vdW-DF2": [1.39, 1.67, -4.9, -1.8, 0.4], "r²SCAN+rVV10": [1.45, 1.85, -6.7, -3.3, -0.9], "optB88-vdW": [1.46, 1.68, -5.0, -1.9, 0.3], "RPBE": [1.5, 1.68, -4.9, -1.8, 0.3], "bonds_at_the_saddle": "O–C 1.69 Å", "log10_prefactor": 12.9}, {"step": "CO2* → CO2(g)", "times": "14", "rev-vdW-DF2": [0.5, 0.5, 10.9, 11.8, 12.4], "r²SCAN+rVV10": [0.74, 0.74, 8.3, 9.7, 10.6], "optB88-vdW": [0.45, 0.45, 11.4, 12.2, 12.8], "RPBE": [-0.37, 0.0, 13.0, 13.1, 13.1], "log10_prefactor": 16.2}, {"step": "2 H* → H2*, with no saddle by assumption", "times": "5/2", "values": "as above"}, {"step": "H2* → H2(g)", "times": "5/2", "values": "as above"}]}]}, "competing_reactions": {"fastest_steps_of_each_reactant_and_ligand": {"Ru(EtCp)(dmpd)*": [{"step": "Ru(EtCp)(dmpd)* → Ru(CH3C(CH)CHC(CH2)CH3)(EtCp)* + H*", "values": "as above"}, {"step": "Ru(EtCp)(dmpd)* → Ru(cyclo[C(CHCH3)CHCHCHCH])(dmpd)* + H*", "rev-vdW-DF2": [-2.78, 0.31, 10.2, 10.6, 10.9], "r²SCAN+rVV10": [-3.01, 0.33, 9.9, 10.4, 10.7], "optB88-vdW": [-2.47, 0.43, 8.9, 9.5, 10.0], "RPBE": [-1.11, 0.55, 7.6, 8.4, 9.1], "bonds_at_the_saddle": "C–H 1.43 Å", "log10_prefactor": 13.3}, {"step": "Ru(EtCp)(dmpd)* → Ru(EtCp)* + dmpd*", "note": "Its top isn't a converged saddle, but is held where a learned potential's was.", "rev-vdW-DF2": [-2.82, 0.77, 5.0, 6.3, 7.2], "r²SCAN+rVV10": [-3.05, 0.83, 4.3, 5.8, 6.8], "optB88-vdW": [-2.63, 0.8, 4.6, 6.0, 7.0], "RPBE": [-2.04, 0.89, 3.7, 5.3, 6.3], "log10_prefactor": 13.1}, {"step": "Ru(EtCp)(dmpd)* → Ru(EtCp)(dmpd)(g)", "rev-vdW-DF2": [1.49, 1.49, 1.3, 4.0, 6.0], "r²SCAN+rVV10": [1.93, 1.93, -3.4, 0.2, 2.7], "optB88-vdW": [1.49, 1.49, 1.3, 4.0, 6.0], "RPBE": [-0.62, 0.0, 13.0, 13.1, 13.1], "log10_prefactor": 17.2}], "N2O*": [{"step": "N2O* → NO* + N*", "rev-vdW-DF2": [-2.16, 0.07, 12.2, 12.3, 12.4], "r²SCAN+rVV10": [-2.24, 0.1, 11.9, 12.1, 12.2], "optB88-vdW": [-2.15, 0.07, 12.2, 12.4, 12.4], "RPBE": [-2.19, 0.05, 12.4, 12.5, 12.5], "bonds_at_the_saddle": "N–N 1.62 Å", "log10_prefactor": 12.9}, {"step": "N2O* → N2* + O*", "values": "as above"}, {"step": "N2O* → N2O(g)", "rev-vdW-DF2": [1.25, 1.25, 3.3, 5.6, 7.2], "r²SCAN+rVV10": [1.47, 1.47, 1.0, 3.7, 5.6], "optB88-vdW": [1.22, 1.22, 3.7, 5.9, 7.5], "RPBE": [0.2, 0.2, 13.0, 13.1, 13.1], "log10_prefactor": 16.6}], "dmpd*": [{"step": "dmpd* → CH3C(CH)CHC(CH2)CH3* + H*", "rev-vdW-DF2": [-0.44, 0.32, 10.8, 11.2, 11.5], "r²SCAN+rVV10": [-0.46, 0.3, 11.1, 11.5, 11.7], "optB88-vdW": [-0.41, 0.39, 10.1, 10.6, 11.0], "RPBE": [-0.43, 0.35, 10.5, 11.0, 11.3], "bonds_at_the_saddle": "C–H 1.56 Å", "log10_prefactor": 14.1}, {"step": "dmpd* + O* → CH3C(CH)CHC(CH2)CH3* + OH*", "rev-vdW-DF2": [0.29, 1.46, -1.0, 1.5, 3.2], "r²SCAN+rVV10": [0.35, 1.54, -1.9, 0.7, 2.6], "optB88-vdW": [0.29, 1.51, -1.6, 1.0, 2.8], "RPBE": [0.24, 1.5, -1.5, 1.1, 2.9], "bonds_at_the_saddle": "C–H 1.49 Å, H–O 1.28 Å", "log10_prefactor": 14.3}], "(EtCp)*": [{"step": "(EtCp)* → cyclo[C(CHCH3)CHCHCHCH]* + H*", "rev-vdW-DF2": [-0.63, 0.17, 12.1, 12.3, 12.4], "r²SCAN+rVV10": [-0.68, 0.17, 12.1, 12.2, 12.4], "optB88-vdW": [-0.57, 0.24, 11.4, 11.7, 11.9], "RPBE": [-0.48, 0.24, 11.3, 11.6, 11.8], "bonds_at_the_saddle": "C–H 1.46 Å", "log10_prefactor": 13.7}, {"step": "(EtCp)* + O* → cyclo[C(CHCH3)CHCHCHCH]* + OH*", "rev-vdW-DF2": [0.1, 1.27, 0.6, 2.8, 4.3], "r²SCAN+rVV10": [0.13, 1.39, -0.7, 1.7, 3.4], "optB88-vdW": [0.13, 1.32, 0.1, 2.3, 3.9], "RPBE": [0.19, 1.34, -0.2, 2.1, 3.8], "bonds_at_the_saddle": "C–H 1.41 Å, H–O 1.35 Å", "log10_prefactor": 13.9}]}, "the_precursor_alone": {"about": "One dose and purge of the precursor on the clean face at 400 °C, in rev-vdW-DF2's simulation.", "gases_given_off_less_taken_up_per_nm2": {"H2(g)": 9.0, "Ru(EtCp)(dmpd)(g)": -1.3}, "left_on_each_nm2": {"CCHCHC*": 2.2, "CCHCHC(C)CHC*": 1.1, "CCHC*": 0.38, "CCHCHCCHC*": 0.095}, "one_of_its_routes": "Ru(EtCp)(dmpd)(g) → Ru(s) + CCHCHC(C)CHC* + CCHCHC* + CCHC* + 7 H2(g)", "steps": [{"step": "Ru(EtCp)(dmpd)(g) → Ru(EtCp)(dmpd)*", "values": "as above"}, {"step": "Ru(EtCp)(dmpd)* → Ru(CH3C(CH)CHC(CH2)CH3)(EtCp)* + H*", "values": "as above"}, {"step": "Ru(CH3C(CH)CHC(CH2)CH3)(EtCp)* → Ru(EtCp)* + CH3C(CH)CHC(CH2)CH3*", "values": "as above"}, {"step": "Ru(EtCp)* → Ru(cyclo[C(CHCH3)CHCHCHCH])* + H*", "values": "as above"}, {"step": "Ru(cyclo[C(CHCH3)CHCHCHCH])* → Ru* + cyclo[C(CHCH3)CHCHCHCH]*", "values": "as above"}, {"step": "CH3C(CH)CHC(CH2)CH3* → CH3C(C)CHC(CH2)CH3* + H*", "values": "as above"}, {"step": "CH3C(C)CHC(CH2)CH3* → CH3C(C)CHC(CH)CH3* + H*", "values": "as above"}, {"step": "CH3C(C)CHC(CH)CH3* → CH3C(C)CHC(C)CH3* + H*", "values": "as above"}, {"step": "cyclo[C(CHCH3)CHCHCHCH]* → cyclo[C(CHCH2)CHCHCHCH]* + H*", "values": "as above"}, {"step": "cyclo[C(CHCH2)CHCHCHCH]* → cyclo[C(CHCH)CHCHCHCH]* + H*", "values": "as above"}, {"step": "CH3C(C)CHC(C)CH3* → CH3C(C)CH* + CH3CC*", "rev-vdW-DF2": [0.49, 1.47, -1.6, 1.1, 2.9], "r²SCAN+rVV10": [0.43, 1.51, -2.0, 0.7, 2.6], "optB88-vdW": [0.57, 1.55, -2.4, 0.4, 2.4], "RPBE": [0.4, 1.47, -1.5, 1.1, 2.9], "bonds_at_the_saddle": "C–C 2.09 Å", "log10_prefactor": 14.0}, {"step": "cyclo[C(CHCH)CHCHCHCH]* → cyclo[C(CHC)CHCHCHCH]* + H*", "values": "as above"}, {"step": "cyclo[C(CHC)CHCHCHCH]* → CHCHCHC(CH)CHC*", "values": "as above"}, {"step": "CHCHCHC(CH)CHC* → CCHCHC(CH)CHC* + H*", "values": "as above"}, {"step": "CCHCHC(CH)CHC* → CCHCHC(C)CHC* + H*", "values": "as above"}, {"step": "CH3C(C)CH* → CH3C(C)C* + H*", "rev-vdW-DF2": [0.07, 0.63, 7.6, 8.6, 9.3], "r²SCAN+rVV10": [0.05, 0.65, 7.5, 8.5, 9.2], "optB88-vdW": [0.16, 0.71, 6.8, 7.9, 8.7], "RPBE": [0.14, 0.7, 6.9, 8.0, 8.7], "bonds_at_the_saddle": "C–H 1.66 Å", "log10_prefactor": 14.2}, {"step": "CH3C(C)C* → CH3CC* + C*", "rev-vdW-DF2": [-0.26, 0.82, 5.0, 6.5, 7.6], "r²SCAN+rVV10": [-0.4, 0.82, 5.1, 6.6, 7.6], "optB88-vdW": [-0.23, 0.82, 5.0, 6.5, 7.6], "RPBE": [-0.21, 0.84, 4.9, 6.4, 7.5], "bonds_at_the_saddle": "C–C 2.05 Å", "log10_prefactor": 13.8}, {"step": "CH3CC* → CH3C* + C*", "times": "2", "rev-vdW-DF2": [-0.33, 0.95, 3.1, 4.8, 6.0], "r²SCAN+rVV10": [-0.43, 0.98, 2.9, 4.6, 5.9], "optB88-vdW": [-0.35, 0.95, 3.2, 4.9, 6.1], "RPBE": [-0.28, 0.96, 3.0, 4.7, 5.9], "bonds_at_the_saddle": "C–C 2.07 Å", "log10_prefactor": 13.2}, {"step": "CH3C* → CH2C* + H*", "times": "2", "rev-vdW-DF2": [-0.1, 0.47, 8.3, 8.9, 9.4], "r²SCAN+rVV10": [-0.18, 0.42, 8.8, 9.3, 9.8], "optB88-vdW": [-0.01, 0.56, 7.3, 8.1, 8.7], "RPBE": [0.08, 0.64, 6.5, 7.5, 8.2], "bonds_at_the_saddle": "C–H 1.61 Å", "log10_prefactor": 13.1}, {"step": "CH2C* → CHC* + H*", "times": "2", "rev-vdW-DF2": [-0.1, 0.81, 6.2, 7.5, 8.4], "r²SCAN+rVV10": [-0.18, 0.77, 6.6, 7.8, 8.7], "optB88-vdW": [0.03, 0.94, 4.8, 6.3, 7.4], "RPBE": [0.05, 0.93, 4.9, 6.4, 7.4], "bonds_at_the_saddle": "C–H 1.48 Å", "log10_prefactor": 14.6}, {"step": "CHC* + C* → CCHC*", "times": "2", "values": "as above"}, {"step": "CCHC* + H* → CHCHC*", "rev-vdW-DF2": [-0.09, 0.56, 7.3, 8.3, 9.1], "r²SCAN+rVV10": [-0.06, 0.6, 6.9, 8.0, 8.8], "optB88-vdW": [-0.17, 0.56, 7.3, 8.4, 9.1], "RPBE": [-0.14, 0.56, 7.3, 8.4, 9.1], "bonds_at_the_saddle": "C–H 1.67 Å", "log10_prefactor": 13.3}, {"step": "CHCHC* + C* → CCHCHC*", "rev-vdW-DF2": [-0.28, 1.02, 2.0, 3.9, 5.3], "r²SCAN+rVV10": [-0.14, 1.16, 0.5, 2.7, 4.2], "optB88-vdW": [-0.3, 1.04, 1.8, 3.8, 5.1], "RPBE": [-0.34, 1.01, 2.1, 4.0, 5.4], "bonds_at_the_saddle": "C–C 2.00 Å", "log10_prefactor": 12.9}, {"step": "2 H* → H2*, with no saddle by assumption", "times": "7", "values": "as above"}, {"step": "H2* → H2(g)", "times": "7", "values": "as above"}, {"step": "Ru* → Ru(s)", "values": "as above"}]}, "by_thermodynamics": {"about": "Each reactant's most favourable overall reaction by itself or with the film, whatever its rate, among the calculated solids and this network's gases, by rev-vdW-DF2's free energy at 300 °C.", "Ru(EtCp)(dmpd)": {"reaction": "Ru(EtCp)(dmpd)(g) → Ru(s) + 9 C(s) + 5 CH4(g)", "electronic energy, and free energy at 200, 300 and 400 °C with each gas at 1 bar, in eV": {"rev-vdW-DF2": [-5.27, -7.92, -8.41, -8.88], "r²SCAN+rVV10": [-5.35, -8.01, -8.5, -8.97], "optB88-vdW": [-5.42, -8.07, -8.56, -9.03], "RPBE": [-4.61, -7.27, -7.76, -8.23]}, "agreement": "The functionals agree on the sign at 300 °C, where they differ by up to 0.80 eV, or 10% of its mean size."}, "N2O": {"reaction": "1/2 Ru(s) + N2O(g) → 1/2 RuO2(s) + N2(g)", "electronic energy, and free energy at 200, 300 and 400 °C with each gas at 1 bar, in eV": {"rev-vdW-DF2": [-2.04, -1.99, -1.97, -1.95], "r²SCAN+rVV10": [-2.28, -2.23, -2.21, -2.2], "optB88-vdW": [-2.26, -2.21, -2.19, -2.17], "RPBE": [-1.65, -1.6, -1.58, -1.56]}, "agreement": "The functionals agree on the sign at 300 °C, where they differ by up to 0.63 eV, or 32% of its mean size."}}, "decomposition_in_the_gas": {"method": "Single points in Gaussian bases in our DFT code, on PBE0-D3(BJ) structures, for the single steps that a search with the learned potential OrbMol-v2 found likeliest. Saddles have transition-state theory's rates, and bonds that break without one a ceiling, from rejoining at every collision. The rates are for 10 Pa of the vapour in 100 Pa of N2, and are forward ones alone, so less is lost where the products rejoin. Surfaces, chains and routes of several steps aren't counted, and can be far faster. Against 5 measured rates of silanes' and aluminium alkyls' eliminations at high pressure, the rates were off by a mean factor of 18.1 in ωB97M-V, 19.8 in PBE0-D3(BJ) and 86.0 in r²SCAN-D4. As free-energy barriers, in ωB97M-V, 8 differences between them of over 0.2 eV (0.68 on average) were 29% off, and 100% had the right sign. So ωB97M-V missed our pass mark (tenfold, with differences under 50% off and 85% right in sign). No transition metal's rate was checked, nor the slowing at low pressure. These rates aren't in the simulation.", "Ru(EtCp)(dmpd)": {"fastest_at_400_°C": "Ru(EtCp)(dmpd) → Ru(cyclo[C(CH2)CHCHCHCH])(dmpd) + CH3", "log10 of a ceiling on the calculated channels' forward rate per second at 200, 300 and 400 °C": {"ωB97M-V": [-18.6, -11.9, -7.2], "PBE0-D3(BJ)": [-16.9, -10.5, -6.0], "r²SCAN-D4": [-13.4, -7.6, -3.6], "ωB97M(2)": [-18.8, -12.1, -7.4]}}, "N2O": {"fastest_at_400_°C": "N2O → N2 + O", "doubts": ["Some of these results are doubtful; see the notes after them."], "log10 of a ceiling on the calculated channels' forward rate per second at 200, 300 and 400 °C": {"ωB97M-V": [-8.2, -5.2, -3.2], "PBE0-D3(BJ)": [-12.3, -8.5, -5.9], "r²SCAN-D4": [-14.2, -10.2, -7.3], "ωB97M(2)": [-8.5, -5.5, -3.4], "CCSD(T)": [-7.4, -4.6, -2.6]}, "notes_on_the_results": {"doubts": ["The fastest channel, N2O → N2 + O, needs a change of spin, so its real rate may be lower by many powers of ten."]}}}}, "simulated_growth": {"about": "Simulated every 25 °C. Growth is the metal's atoms a nm² in the last cycle, and counts from 0.15. It's unlimited, as in chemical vapour deposition, if it's over 30 or if a dose of the precursor by itself still deposits over a quarter as much after 200 to 1,900 s of it, on the shared steps, which lack any traps or routes that this cycle's add. That deposit may then still be changing, by tenfold or more. What one reactant deposits otherwise is named at about that share, and etching is a net loss of the metal. Such rates assume an endless supply of gas. Self-limited growth needn't be saturated, since the cycle may clear the residues that stop a reactant by itself. A window is where growth is self-limited, the metal's share of the deposit is within 9 at.% of the film's, the precursor doesn't go on depositing with its residues, and no foreign solid is named. One is named only if it's favoured at the end of every dose (in unlimited growth, of the precursor's), among the elements and the incomplete set of compounds, nearly all binary, that were calculated. The face also has to hold over one atom a nm² of each of its foreign elements, even if only in whole ligands, so a solid may be favoured within a window too. Of several, the one that gains most for each of its atoms is named, though another may be more stable. Where the cycles swing, and no solid passes that test in all of them, one that passes it in over half of them is named. All four functionals put every checked deposition from a halide, a carbonyl or RuO4 too far uphill, by about half of its enthalpy's mean size, so a lack of growth, or etching, may be false even where they agree.", "doubt": "The precursor's carbon has no sink in the model's main runs, so any that stays shuts the face, and limits the growth by assumption. A lack of deposition by the precursor alone, or a window's upper end, is therefore no sign that it's stable. In the other limit, if its carbon can also become graphite with no barrier, which may be too easy, the precursor alone first goes on depositing at 250 °C in rev-vdW-DF2. Only bare C atoms and chains become graphite, so any other fragments can jam the face, and delay that by over 100 K. At 300 to 325 °C in r²SCAN+rVV10 the cycles don't settle, but swing, and their mean is given. Such swings need the model's uniform layer, and may not be real. Whether rev-vdW-DF2 has a window rests on which adsorbates are assumed to crowd each other.", "rev-vdW-DF2": {"outcomes": {"50 to 275 °C": "no growth of Ru, with solid C favoured", "300 °C": "self-limited growth, with solid C favoured", "325 to 575 °C": "self-limited growth", "600 °C": "no growth of Ru", "625 to 650 °C": "etching"}, "°C": [100, 150, 200, 250, 300, 350, 400], "Ru in a cycle": [0, 0, 0, 0, 0.44, 1.3, 1.5], "Ru from the precursor alone, with no sink for its carbon": [0, 0, 0, 0, 0, 0, 0], "Ru from the precursor alone, if its residues can form solids, and its carbon graphite, with no barrier": [0, 0, 0, 1.5, 3.6, 25, 530], "C left in broken ligands by its first dose": [20, 20, 20, 19, 19, 19, 19], "at_275_°C_where_the_cycles_give_no_growth": {"left_on_each_nm2": {"O*": 12, "CH2C(C)CHC*": 2.1, "CCHCHC*": 1.4, "C*": 0.11}}}, "r²SCAN+rVV10": {"outcomes": {"50 to 300 °C": "no growth of Ru, with solid C favoured", "325 to 350 °C": "self-limited growth, with solid C favoured", "375 to 650 °C": "self-limited growth"}, "°C": [100, 150, 200, 250, 300, 350, 400], "Ru in a cycle": [0, 0, 0, 0, 0.034, 1.1, 1.4], "Ru from the precursor alone, with no sink for its carbon": [0, 0, 0, 0, 0, 0, 0], "Ru from the precursor alone, if its residues can form solids, and its carbon graphite, with no barrier": [0, 0, 0, 0, 1.6, 4.0, 42], "where_the_layer_swings_from_cycle_to_cycle_so_that_the_last_ones'_mean_is_given": "300 to 325 °C", "C left in broken ligands by its first dose": [21, 20, 20, 20, 19, 19, 19], "at_300_°C_where_the_cycles_give_no_growth": {"left_on_each_nm2": {"O*": 14, "CH2C(C)CHC*": 2.3, "CCHCHC*": 1.2, "C*": 0.1}}}, "optB88-vdW": {"outcomes": {"50 to 275 °C": "no growth of Ru, with solid C favoured", "300 °C": "self-limited growth, with solid C favoured", "325 to 575 °C": "self-limited growth", "600 to 650 °C": "etching"}, "°C": [100, 150, 200, 250, 300, 350, 400], "Ru in a cycle": [0, 0, 0, 0, 0.37, 1.4, 1.5], "Ru from the precursor alone, with no sink for its carbon": [0, 0, 0, 0, 0, 0, 0], "Ru from the precursor alone, if its residues can form solids, and its carbon graphite, with no barrier": [0, 0, 0, 1.2, 3.9, 30, 380], "C left in broken ligands by its first dose": [18, 18, 18, 18, 18, 18, 18], "at_275_°C_where_the_cycles_give_no_growth": {"left_on_each_nm2": {"O*": 13, "CCHCHC*": 1.7, "CH2C(C)CHC*": 1.7, "CCHCHCCHC*": 0.16}, "most_limiting_step": "C* + O* → CO*, in the dose and purge of N2O. Its barrier on the bare face is 2.30 eV. Made ten times faster both ways, it raises the growth a few cycles later from 0.0054 to 0.43, the most of 39 tried that pile up no residue. Over the last 20 of 200 more cycles the mean growth is 0.43 with that haste, and 0.0049 without."}}, "RPBE": {"outcomes": {"50 to 500 °C": "no growth of Ru", "525 to 650 °C": "etching"}, "°C": [100, 150, 200, 250, 300, 350, 400], "Ru in a cycle": [0, 0, 0, 0, 0, 0, -0.013], "Ru from the precursor alone, with no sink for its carbon": [0, 0, 0, 0, 0, 0, 0], "Ru from the precursor alone, if its residues can form solids, and its carbon graphite, with no barrier": [0, 0, 0, 0, 0, 0, 0], "C left in broken ligands by its first dose": [0, 0, 0, 0, 0, 0, 0], "at_400_°C_where_the_cycles_give_no_growth": {"left_on_each_nm2": {"O*": 8.9}}}, "rev-vdW-DF2, if every adsorbate crowds every other": {"50 to 400 °C": "no growth of Ru, with solid C favoured", "425 °C": "no growth of Ru, with solid RuO2 favoured", "450 °C": "self-limited growth, with solid C favoured", "475 °C": "no growth of Ru, with solid RuO2 favoured", "500 °C": "etching, with solid RuO2 favoured", "525 to 650 °C": "etching"}}, "one_simulated_cycle": {"about": "Cycle 5 of rev-vdW-DF2's simulation at 375 °C, on each nm². Only the largest amounts are given.", "doses": [{"dose": "Ru(EtCp)(dmpd)", "gases_given_off_less_taken_up": {"H2(g)": 10, "CO(g)": 2.7, "CO2(g)": 2.5, "Ru(EtCp)(dmpd)(g)": -1.4, "HCN(g)": 0.46, "H2O(g)": 0.26}, "left_after_its_purge": {"O*": 5.7, "CCHCHC*": 2.8, "C*": 0.92, "CCHC*": 0.38, "CCHCHC(C)CHC*": 0.097, "CCHCHCCHC*": 0.055}}, {"dose": "N2O", "gases_given_off_less_taken_up": {"N2O(g)": -36, "N2(g)": 36, "CO2(g)": 14, "H2(g)": 3.2, "NO(g)": 0.46, "CO(g)": 0.3, "H2O(g)": 0.066}, "left_after_its_purge": {"O*": 14, "CN*": 0.46}}]}, "simulated_window_up_to_400_°C": {"rev-vdW-DF2": "325 to 400 °C", "r²SCAN+rVV10": "375 to 400 °C", "optB88-vdW": "325 to 400 °C", "RPBE": "none", "agreement": "The functionals disagree on whether there is one.", "rev-vdW-DF2, if every adsorbate crowds every other": "none", "what the precursor's own deposition leaves of each window if its carbon can also become graphite with no barrier": {"rev-vdW-DF2": "none", "r²SCAN+rVV10": "none", "optB88-vdW": "none"}, "caveat": "Within rev-vdW-DF2's window, a long dose of the precursor by itself favours solid C. It might go on decomposing on that solid, which the model can't show, so a real window may end far lower.", "solids_within_a_cycle": "At 375 °C rev-vdW-DF2 favours solid C after Ru(EtCp)(dmpd), by 0.74 eV an atom; and RuO2 after N2O, by 0.05 eV an atom. The model keeps such atoms on top, for another dose to remove, so a real film may be less pure, or that solid.", "self-limited growth, without the window's other conditions": {"rev-vdW-DF2": "300 to 400 °C", "r²SCAN+rVV10": "325 to 400 °C", "optB88-vdW": "300 to 400 °C", "RPBE": "none"}}}